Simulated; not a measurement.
{"material": "amorphous SiO₂/largely crystalline HfO₂ with an oxide layer of 50% Ge and 50% Lu", "family": "dipole layers between amorphous silica and largely crystalline hafnia", "design": {"dopant": "Ge", "codopant": "Lu", "share": 50}, "added_cations_1e14_per_cm2": {"Ge": 3.63, "Lu": 3.63}, "method": "Learned potentials made this structure. NEP89 quenched the two films, and PET-MAD relaxed them, and then, with every mass set to 25 u, melted the middle of the stack at 5000 K, held it at 3200 K for 4.5 ps, cooled it to 1400 K in 9 ps and then to 100 K, and relaxed it. r²SCAN at 500 eV (PAW, Γ point, dipole correction) then relaxed it for up to 12 steps, towards 0.12 eV/Å. Atoms tagged 0 stayed where the potentials put them, and those tagged 2 moved as one body. The undoped stacks' and crystalline oxides' values were calculated beforehand in the DFT code, with the same PAW files. A threshold shift is the vacuum step of a blank, which is the same stack with a layer of HfO₂, less this stack's.", "check_against_measurements": "This method missed its check: for six elements, differences between mean shifts were 0.32 V off, where 0.25 was allowed and predicting no change gives 0.44. That supports a large change's direction, and not its size. The other quantities are unchecked. No measured shift was compared for Ge. No measured shift was compared for Lu.", "limits": "There is no silicon channel, gate metal or fixed charge, and the layer was put at the interface by hand. The potentials have no explicit long-range electrostatics. PET-MAD's energies favour large dipoles more than r²SCAN's do, so it probably exaggerates differences between layers. The slab's free faces can set its gap. The melt's height is fixed by an assumed volume for each oxide, which the added thickness mostly repeats.", "note": "This is one small glass. Its step scatters from glass to glass by 0.6 to 1.2 V, depending on the layer, so only the mean of many is a prediction. A state's shares are as the DFT code divides it among the atoms, and another division would give other shares.", "zero_of_the_shifts": "The blank only adds HfO₂ to HfO₂, which should shift nothing, yet its vacuum step lies 0.26 ± 0.05 V from that of the stack with no layer, for an unknown cause. So the zero of these shifts is unsure by about that much, and those from the blank were mostly more negative than the measured ones. This layer's mean shift is negative from the blank and positive from the stack with no layer, so the calculation doesn't show which way it moves a threshold.", "threshold_shift_of_all_cells_V": {"mean": -0.124, "standard_error": 0.075, "cells": 124, "mean_from_the_stack_with_no_layer": 0.142}, "r2SCAN": {"vacuum_step_hafnia_less_silica_eV": -2.337, "slab_gap_eV": 3.326, "highest_filled_state_shares": {"Si": 0.03, "O": 0.93, "Hf": 0.0, "Ge": 0.0, "Lu": 0.04}, "lowest_empty_state_shares": {"Si": 0.0, "O": 0.4, "Hf": 0.6, "Ge": 0.0, "Lu": 0.0}, "threshold_shift_V": 0.944, "largest_force_left_eV_per_angstrom": 0.244, "dopants": {"Ge": {"effective_coordination_number": 4.55, "oxygen_bond_angstrom": 1.809, "share_of_its_oxygens_on_Si": 0.32, "share_of_its_oxygens_on_Hf": 0.68}, "Lu": {"effective_coordination_number": 5.03, "oxygen_bond_angstrom": 2.186, "share_of_its_oxygens_on_Si": 0.65, "share_of_its_oxygens_on_Hf": 0.35}}, "Si_O_Si_bridges": 40, "oxygens_on_one_Si": 16, "O_O_bonds": 0}, "structure_from_the_learned_potentials": {"cell_angstrom": [10.5, 10.5, 29.0], "elements": "Si O O O O O O O O O Si Si O Si O O O O O Si O O Si Si Si O O Si O O O O O Si Si Si Si O O O Si O Si O O Si O Si O O O O O O O Si Si O O Si O Si Si O O Si O O O O O Si Hf Hf O Hf Hf O O O Hf O Hf O O O O O O O O O O O Hf Hf O O O O O O O O O O O Hf O O O Hf O Hf Hf O Hf O O Hf O Hf Hf O O Hf O O Hf O O Hf Hf O Hf O O O Hf O Hf O O Hf O Ge Lu Ge O O O O O O O Lu Ge O O Lu O Lu Ge O O O", "tags": "0100100000001111101000011001101000111101010101101010101100100110000111101112121222122222222111221122211212211212121112121222111221112121111212211111111111111111111111", "positions_angstrom": [[1.001, 0.464, 6.285], [0.71, 8.974, 10.016], [0.733, 9.462, 5.658], [10.414, 1.648, 5.944], [4.286, 7.446, 14.306], [9.079, 9.995, 8.622], [3.467, 5.588, 7.497], [7.79, 6.24, 5.297], [2.524, 7.428, 5.672], [0.857, 7.606, 7.61], [3.625, 1.691, 6.749], [9.263, 5.832, 5.88], [0.105, 0.907, 10.422], [5.128, 8.692, 13.718], [6.374, 3.43, 12.015], [5.861, 6.567, 18.639], [7.74, 6.227, 15.778], [1.061, 4.887, 7.847], [0.848, 2.361, 12.642], [0.24, 6.236, 8.24], [2.949, 3.075, 7.236], [9.174, 3.035, 7.977], [0.988, 7.881, 6.008], [8.022, 5.346, 14.432], [2.994, 5.392, 10.945], [4.939, 6.402, 5.349], [7.831, 2.153, 5.919], [10.424, 1.177, 12.034], [10.481, 6.456, 9.798], [4.55, 7.909, 7.429], [5.065, 1.869, 10.13], [6.599, 3.22, 7.977], [0.977, 0.293, 7.891], [2.572, 4.368, 8.11], [6.392, 2.158, 11.079], [0.105, 10.291, 9.224], [0.847, 7.497, 10.684], [7.274, 9.112, 10.484], [10.41, 6.859, 5.287], [5.519, 8.191, 12.207], [3.802, 6.824, 6.464], [8.945, 1.478, 12.52], [9.294, 2.764, 6.353], [7.799, 4.746, 9.767], [5.089, 1.95, 6.081], [5.718, 8.633, 10.709], [2.927, 4.356, 9.662], [7.906, 3.385, 8.954], [7.694, 2.174, 10.095], [3.947, 0.714, 7.982], [5.333, 1.83, 14.509], [9.305, 6.053, 7.504], [1.959, 4.674, 11.977], [6.349, 5.993, 7.459], [2.363, 6.9, 10.646], [4.715, 1.102, 13.206], [7.565, 9.588, 8.953], [6.233, 4.165, 5.522], [0.224, 7.377, 12.182], [6.339, 5.727, 5.852], [6.504, 0.295, 8.727], [4.984, 0.546, 9.207], [0.068, 6.836, 13.682], [2.498, 0.951, 5.837], [7.126, 8.416, 7.934], [6.422, 2.822, 6.39], [9.533, 4.225, 5.628], [1.52, 6.831, 14.442], [5.673, 7.242, 9.785], [6.122, 0.951, 12.263], [4.652, 9.705, 10.111], [5.906, 7.376, 8.164], [1.94, 8.196, 19.669], [8.979, 2.618, 19.609], [9.914, 8.743, 17.419], [8.92, 7.137, 23.284], [3.876, 5.53, 18.096], [1.916, 8.392, 21.7], [0.153, 4.116, 20.106], [1.92, 0.417, 21.894], [3.669, 9.804, 22.183], [5.419, 8.392, 21.702], [0.458, 0.071, 17.947], [0.172, 5.988, 23.707], [3.669, 3.181, 23.655], [8.919, 5.665, 21.898], [0.169, 8.427, 23.656], [5.417, 3.141, 21.698], [7.165, 3.18, 23.654], [7.168, 8.43, 23.659], [3.67, 0.741, 23.708], [3.608, 9.648, 20.044], [3.722, 1.805, 20.046], [6.402, 9.048, 14.604], [3.669, 4.552, 22.183], [0.169, 9.802, 22.186], [8.943, 0.459, 18.485], [2.787, 6.726, 16.74], [0.17, 3.179, 23.652], [7.168, 0.74, 23.713], [1.92, 3.142, 21.698], [5.035, 9.841, 18.105], [0.924, 10.088, 15.795], [3.67, 5.99, 23.71], [3.832, 4.346, 19.882], [8.918, 8.392, 21.702], [5.421, 0.416, 21.894], [1.075, 7.862, 16.339], [0.09, 6.238, 16.703], [5.418, 5.666, 21.895], [2.31, 1.159, 18.076], [7.169, 9.803, 22.188], [4.242, 10.071, 13.502], [1.921, 7.137, 23.282], [5.452, 2.974, 19.629], [3.606, 7.129, 19.391], [5.384, 8.366, 19.483], [8.918, 0.416, 21.899], [7.357, 8.911, 17.721], [5.42, 1.888, 23.282], [7.107, 1.764, 19.606], [8.919, 1.888, 23.283], [5.418, 7.138, 23.284], [7.167, 5.991, 23.708], [0.44, 6.959, 19.499], [3.304, 5.868, 14.899], [7.119, 9.349, 20.088], [0.17, 0.74, 23.709], [1.92, 1.889, 23.281], [8.535, 6.551, 18.86], [0.236, 9.609, 19.891], [8.886, 8.585, 19.2], [7.168, 4.553, 22.183], [7.119, 4.374, 20.145], [0.17, 4.553, 22.182], [7.597, 3.776, 14.78], [0.286, 1.894, 19.078], [7.269, 5.962, 13.168], [10.417, 5.388, 18.42], [1.922, 5.667, 21.892], [1.974, 2.964, 19.537], [3.665, 8.431, 23.653], [8.918, 3.142, 21.7], [6.937, 0.458, 17.936], [5.054, 1.781, 17.94], [10.318, 9.996, 14.428], [7.598, 1.618, 14.069], [7.245, 5.343, 18.628], [1.92, 9.036, 17.875], [7.232, 1.548, 16.399], [3.535, 1.976, 12.53], [8.739, 4.086, 18.211], [1.926, 4.494, 18.206], [9.99, 8.153, 14.599], [8.759, 10.464, 14.948], [6.513, 5.392, 11.35], [2.327, 3.216, 12.892], [4.461, 4.915, 16.234], [0.44, 10.297, 12.851], [7.944, 8.317, 15.759], [5.965, 4.195, 18.015], [5.846, 3.196, 16.042], [3.834, 0.558, 18.721], [4.426, 5.483, 11.577], [9.658, 5.564, 14.004], [2.763, 3.989, 14.382]]}, "structure_after_r2SCAN": {"cell_angstrom": [10.5, 10.5, 29.0], "elements": "Si O O O O O O O O O Si Si O Si O O O O O Si O O Si Si Si O O Si O O O O O Si Si Si Si O O O Si O Si O O Si O Si O O O O O O O Si Si O O Si O Si Si O O Si O O O O O Si Hf Hf O Hf Hf O O O Hf O Hf O O O O O O O O O O O Hf Hf O O O O O O O O O O O Hf O O O Hf O Hf Hf O Hf O O Hf O Hf Hf O O Hf O O Hf O O Hf Hf O Hf O O O Hf O Hf O O Hf O Ge Lu Ge O O O O O O O Lu Ge O O Lu O Lu Ge O O O", "tags": "0100100000001111101000011001101000111101010101101010101100100110000111101112121222122222222111221122211212211212121112121222111221112121111212211111111111111111111111", "positions_angstrom": [[1.001, 0.464, 6.285], [0.689, 8.957, 10.02], [0.733, 9.462, 5.658], [10.414, 1.648, 5.944], [4.087, 7.339, 14.026], [9.079, 9.995, 8.622], [3.467, 5.588, 7.497], [7.79, 6.24, 5.297], [2.524, 7.428, 5.672], [0.857, 7.606, 7.61], [3.625, 1.691, 6.749], [9.263, 5.832, 5.88], [0.131, 0.927, 10.357], [5.02, 8.577, 13.64], [6.41, 3.405, 12.039], [6.061, 6.617, 18.305], [7.78, 6.003, 16.092], [1.061, 4.887, 7.847], [0.874, 2.326, 12.595], [0.24, 6.236, 8.24], [2.949, 3.075, 7.236], [9.174, 3.035, 7.977], [0.988, 7.881, 6.008], [7.992, 5.267, 14.574], [3.011, 5.393, 10.967], [4.939, 6.402, 5.349], [7.831, 2.153, 5.919], [10.44, 1.168, 11.957], [10.496, 6.425, 9.798], [4.55, 7.909, 7.429], [5.065, 1.915, 10.083], [6.599, 3.22, 7.977], [0.977, 0.293, 7.891], [2.572, 4.368, 8.11], [6.39, 2.168, 11.032], [0.108, 10.273, 9.2], [0.823, 7.482, 10.693], [7.302, 9.108, 10.481], [10.41, 6.859, 5.287], [5.65, 8.143, 12.194], [3.802, 6.824, 6.464], [8.982, 1.507, 12.472], [9.294, 2.764, 6.353], [7.77, 4.733, 9.811], [5.089, 1.95, 6.081], [5.748, 8.634, 10.696], [2.881, 4.376, 9.685], [7.906, 3.385, 8.954], [7.706, 2.167, 10.082], [3.947, 0.714, 7.982], [5.282, 1.671, 14.385], [9.305, 6.053, 7.504], [2.076, 4.679, 12.107], [6.349, 5.993, 7.459], [2.344, 6.895, 10.742], [4.693, 0.984, 13.06], [7.565, 9.588, 8.953], [6.233, 4.165, 5.522], [0.074, 7.314, 12.136], [6.339, 5.727, 5.852], [6.504, 0.295, 8.727], [4.987, 0.557, 9.201], [-0.008, 6.786, 13.643], [2.498, 0.951, 5.837], [7.126, 8.416, 7.934], [6.422, 2.822, 6.39], [9.533, 4.225, 5.628], [1.469, 6.766, 14.301], [5.671, 7.248, 9.784], [6.123, 0.904, 12.153], [4.678, 9.73, 10.148], [5.906, 7.376, 8.164], [2.173, 8.308, 19.401], [9.147, 2.728, 19.342], [10.076, 8.809, 17.302], [9.168, 7.208, 23.025], [4.069, 5.642, 17.879], [2.164, 8.463, 21.44], [0.373, 4.193, 19.878], [2.168, 0.488, 21.635], [3.917, 9.875, 21.924], [5.667, 8.463, 21.442], [0.609, 0.184, 17.761], [0.42, 6.059, 23.448], [3.917, 3.252, 23.395], [9.167, 5.736, 21.639], [0.417, 8.498, 23.397], [5.666, 3.212, 21.439], [7.413, 3.251, 23.394], [7.416, 8.501, 23.4], [3.918, 0.812, 23.449], [3.817, 9.741, 19.799], [3.954, 1.894, 19.847], [6.132, 8.86, 14.738], [3.917, 4.624, 21.924], [0.417, 9.873, 21.927], [9.145, 0.705, 18.092], [2.848, 6.745, 16.552], [0.418, 3.25, 23.393], [7.416, 0.811, 23.453], [2.168, 3.213, 21.439], [5.24, 9.943, 17.88], [0.847, 10.197, 15.59], [3.918, 6.061, 23.451], [4.065, 4.45, 19.639], [9.166, 8.463, 21.442], [5.669, 0.487, 21.635], [1.158, 7.943, 16.163], [0.174, 6.328, 16.533], [5.666, 5.738, 21.636], [2.49, 1.232, 17.884], [7.417, 9.874, 21.929], [4.192, 9.966, 13.335], [2.169, 7.208, 23.022], [5.709, 3.106, 19.385], [3.841, 7.257, 19.118], [5.673, 8.421, 19.163], [9.166, 0.487, 21.64], [7.507, 8.915, 17.564], [5.668, 1.958, 23.022], [7.296, 1.812, 19.382], [9.167, 1.959, 23.024], [5.667, 7.208, 23.025], [7.416, 6.062, 23.449], [0.665, 7.056, 19.294], [3.22, 5.765, 14.74], [7.381, 9.423, 19.855], [0.418, 0.811, 23.449], [2.168, 1.96, 23.022], [8.752, 6.572, 18.699], [0.435, 9.688, 19.672], [9.134, 8.517, 19.045], [7.416, 4.624, 21.924], [7.397, 4.434, 19.814], [0.418, 4.624, 21.923], [7.528, 3.733, 14.752], [0.495, 1.919, 19.03], [7.171, 6.076, 13.472], [10.658, 5.451, 18.235], [2.17, 5.738, 21.632], [2.187, 2.998, 19.309], [3.913, 8.502, 23.394], [9.166, 3.213, 21.44], [7.145, 0.522, 17.727], [5.198, 1.878, 17.729], [10.203, 9.968, 14.281], [7.552, 1.626, 13.935], [7.509, 5.425, 18.03], [2.089, 9.134, 17.608], [7.278, 1.571, 16.159], [3.538, 1.887, 12.386], [9.026, 4.136, 17.884], [2.125, 4.53, 17.983], [9.953, 8.121, 14.528], [8.568, 10.272, 14.707], [6.562, 5.424, 11.458], [2.376, 3.114, 12.878], [4.574, 4.998, 16.005], [0.382, 10.244, 12.724], [7.857, 8.238, 15.585], [6.179, 4.219, 17.713], [5.676, 3.101, 15.874], [4.031, 0.645, 18.526], [4.482, 5.465, 11.535], [9.576, 5.526, 14.059], [2.826, 3.77, 14.423]]}, "run_times": ["melt and quench of 2 cells with the learned potential PET-MAD, 64 runs (166 atoms): 2,081 to 5,269 s each on 4 vCPUs (AMD EPYC, Intel Xeon).", "r²SCAN relaxation, 128 runs (166 atoms): 111 to 739 s each on 16 vCPUs (AMD EPYC, Intel Xeon).", "HSE06 single point, 4 runs (166 atoms): 415 to 2,049 s each on 16 vCPUs (AMD EPYC, Intel Xeon)."]}